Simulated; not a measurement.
{"title": "Diffusion of Bi through CoSi₂, by Si vacancies", "series": ["Bi in silicides, on a non-metal's site", "Guests in CoSi₂, on the Si site"], "method": "Plane-wave PAW DFT in our DFT code, in a neutral periodic cell of the ideal crystal, of fixed size, at 0 K, with no zero-point energy or spin–orbit coupling. The learned potential PET-OMat-S 1.0 proposed starting structures, and gives none of the values. r²SCAN relaxed them with quicker settings: a 2×2×2 k-mesh, a smearing of 0.2 eV, coarser grids, larger cores for a host's late metals, and plane waves that fade out around 390 eV. r²SCAN's energies are single points at those structures, on a 5×5×5 mesh (interpolated from a coarser one) with that cutoff at 510 eV and a search for lower electronic and magnetic states, and are extrapolated from a smearing of 0.1 eV to none. PBEsol, RPBE and optB86b-vdW gave single points on the coarse mesh, with spin only where r²SCAN has moments and with those structures stretched to each one's own lattice, and take r²SCAN's correction for the mesh.", "search": "The potential found 20 forms and tried 106 paths between them. r²SCAN then made 23 relaxations, screened the saddles that could matter by single points, and made 18 climbing-image elastic bands, from bent starts. No saddle's vibrations were calculated. The search allows one vacancy, within 4.8 Å of the guest, and at most one host atom on a wrong site, so it leaves out clusters of vacancies. This is diffusion through the perfect lattice, while in a real film grain boundaries are often much faster.", "definitions": "The migration barrier is the highest saddle of the lowest path found on which the guest can travel without end, over the defect's lowest form. The pair has to travel as a whole, so the vacancy must also get round the guest, or leave it and come back. A binding energy is positive where the two attract. The activation energies are the highest saddle over the lone guest on its site, with and without the cost of making the vacancy, and hold at low temperature while few guests are paired. But where a vacancy costs less than the binding energy, most guests on these sites are paired in equilibrium, so the one with equilibrium vacancies counts from the pair, and equals the migration barrier. Clusters aren't allowed for. A guest that prefers another sort of site has to pay that difference too. A removed host atom goes to a reservoir at either of two limits. Each is where the host meets that pure element (hexagonal close-packed Co; diamond-cubic Si) or, if that comes first, where the other element's vacancies cost nothing. Each method has its own limits, which are named as in r²SCAN. These are outer bounds, which ignore antisites, the host's other compounds and any that the guest would form. A relaxation volume is by how much the defect would swell a free crystal, and directions are on the conventional cell's three axes.", "known_errors": "Against measurements, the main method's activation energies with equilibrium vacancies, taken at a pure element's chemical potential or midway between the two and not at these records' narrower limits, were 51% off on average (2.25 eV, and at worst 101% too high, for Mo in MoSi₂) for 10 cases in TiC, ZrC, NbC, NiAl, MoSi₂, TiSi₂, CoSi₂ and TiN, and 9 were too high. That misses our mark for the values. The other functionals erred alike. The cell's size and the search's limits explain a part. The rest, which wasn't tested, is probably that real samples are off stoichiometry, and diffuse by clusters of defects or along boundaries. So diffusion in a real film may be many decades faster. The barrier wasn't checked apart from the other terms. In tests, a final mesh 1.6 times as dense moved 9 barriers by 0.01 eV on average (0.4% of their size, and 0.03 eV at most), and 21 vacancies' formation energies by 0.03 eV on average (1.4% of their size, and 0.13 eV at most). Cells of twice the size moved 14 barriers by 0.09 eV on average (3.0% of their size, and 0.39 eV at most), and 12 vacancies' formation energies by 0.07 eV on average (2.3% of their size, and 0.29 eV at most). VASP in our DFT code's place moved 7 barriers by 0.01 eV on average (0.3% of their size, and 0.02 eV at most), and 4 vacancies' formation energies by 0.01 eV on average (0.3% of their size, and 0.02 eV at most). The search can miss a lower path or form. Of 53 routes that a test searched again, twice as hard and with other potentials, 4 ended with a saddle or a resting form over 0.1 eV lower, and 2 with one that much higher, by up to 23% of the barrier. Binding energies are less sure in proportion. The denser mesh moved 7 of them by 0.03 eV on average (9% of their size, and 0.06 eV at most), and the larger cells moved 10 by 0.04 eV (10%, and 0.14 eV at most).", "doubts": ["Some of these results are doubtful; see the notes after them."], "host": {"name": "CoSi₂", "structure": "fluorite", "space_group": "Fm-3m (225)", "r²SCAN lattice constants, Å": [5.316, 5.316, 5.316], "r²SCAN bulk modulus, GPa": 197, "supercell": "192 sites, at least 15.04 Å from their images", "formation energy, eV per atom": {"r²SCAN": -0.41, "PBEsol": -0.58, "RPBE": -0.41, "optB86b-vdW": -0.45}, "r²SCAN mean Bader charges, e": {"Co": -1.16, "Si": 0.58}, "r²SCAN chemical potentials, in eV from the pure elements'": {"Co-rich": {"Co": 0.0, "Si": -0.62}, "Si-rich": {"Co": -1.23, "Si": 0.0}}}, "values": {"migration barrier, eV": {"r²SCAN": 1.97, "PBEsol": 1.89, "RPBE": 1.66, "optB86b-vdW": 1.71}, "vacancy's formation energy, eV": {"against pure Si": {"r²SCAN": 2.34, "PBEsol": 2.58, "RPBE": 2.0, "optB86b-vdW": 2.21}, "Co-rich": {"r²SCAN": 1.73, "PBEsol": 1.71, "RPBE": 1.38, "optB86b-vdW": 1.54}, "Si-rich": {"r²SCAN": 2.34, "PBEsol": 2.58, "RPBE": 2.0, "optB86b-vdW": 2.21}}, "activation energy with equilibrium vacancies, eV": {"Co-rich": {"r²SCAN": 2.28, "PBEsol": 2.02, "RPBE": 1.77, "optB86b-vdW": 1.93}, "Si-rich": {"r²SCAN": 2.9, "PBEsol": 2.89, "RPBE": 2.39, "optB86b-vdW": 2.6}}, "binding energy of the lowest pair, eV": {"r²SCAN": 1.41, "PBEsol": 1.58, "RPBE": 1.28, "optB86b-vdW": 1.32}, "activation energy at a fixed concentration of vacancies, eV": {"r²SCAN": 0.55, "PBEsol": 0.31, "RPBE": 0.38, "optB86b-vdW": 0.38}, "the path's highest hop that moves the guest": {"in which": "an atom of Si moves 2.99 Å and the guest moves 1.61 Å", "its top over the lowest pair, eV": {"r²SCAN": 1.97, "PBEsol": 1.89, "RPBE": 1.66, "optB86b-vdW": 1.71}}, "directions": "That barrier is for travel in all three dimensions.", "agreement": "r²SCAN, PBEsol, RPBE and optB86b-vdW put the migration barrier from 1.66 to 1.97 eV, a spread of 16% of r²SCAN's value."}, "rates": {"about": "Each is log₁₀ of a rate in s⁻¹, as ν exp(−E/kT) with that functional's energy. ν is 3.1 THz, the frequency in a sine-shaped well of the limiting hop's r²SCAN height, length and mass. That leaves out the entropy and the number of equivalent hops, which can add two or more decades, and an error of 0.1 eV is 0.75 decades at 400 °C.", "one pair's passages over the highest saddle": {"100 °C": {"r²SCAN": -14.1, "PBEsol": -13.1, "RPBE": -10.0, "optB86b-vdW": -10.6}, "400 °C": {"r²SCAN": -2.2, "PBEsol": -1.7, "RPBE": 0.0, "optB86b-vdW": -0.3}, "800 °C": {"r²SCAN": 3.3, "PBEsol": 3.6, "RPBE": 4.7, "optB86b-vdW": 4.5}}}, "the lowest form, in r²SCAN": {"form": "The guest lies off the sites, 0.71 Å from the nearest. Empty or shared sites: Si (0.7 Å from the guest), Si (2.0 Å from the guest), Co (2.0 Å from the guest), Co (2.0 Å from the guest). An atom of Co (3.8 Å from the guest) lies off the sites, 2.3 Å from an atom of Si. An atom of Co (3.8 Å from the guest) lies off the sites, 2.3 Å from an atom of Si.", "guest's nearest atoms' distances, Å": {"Co": [2.73, 2.73], "Si": [2.87, 2.87, 2.87, 2.87, 3.34, 3.34, 3.34, 3.35, 3.36]}, "guest's Bader charge, e": 0.38, "guest's Bader volume, Å³": 23.9, "guest's moment, μB": 0.0, "relaxation volume, Å³": 4.3, "atoms around the guest (x y z from it, Å)": "Co -2.00 1.32 1.32; Co -2.00 -1.32 -1.32; Si -0.77 2.76 0.03; Si -0.77 0.03 2.76; Si -0.78 -0.04 -2.76; Si -0.78 -2.76 -0.04; Si 1.97 2.70 0.08; Si 1.97 0.08 2.70; Si 1.98 -0.08 -2.70; Si 1.98 -2.70 -0.08; Si -3.36 0.00 0.00"}, "the highest saddle, in r²SCAN": {"on a hop in which": "an atom of Si moves 2.99 Å and the guest moves 1.61 Å", "guest's nearest atoms' distances, Å": {"Co": [2.5, 2.61, 2.64], "Si": [2.74, 2.74, 2.77, 2.97, 2.98, 3.14]}, "guest's Bader charge, e": 0.21, "guest's Bader volume, Å³": 22.1, "guest's moment, μB": 0.0, "relaxation volume, Å³": 6.8, "atoms around the guest (x y z from it, Å)": "Co 0.93 -1.65 1.64; Co -1.77 -1.54 -1.15; Co -1.78 1.16 1.57; Si -0.58 2.66 0.32; Si -0.61 -0.35 -2.65; Si 2.48 0.46 -1.15; Si -0.45 -0.22 2.93; Si -0.44 -2.94 0.21; Si -3.12 -0.20 0.21; Si 2.28 2.58 0.18"}, "path": {"about": "Energies here are r²SCAN's with the quicker settings, over form A, which is the lowest with the final ones. These hops can be repeated without end, and each round advances the guest by 1.88 Å along [1 1 0] on average.", "forms": {"A": {"energy, eV": 0.0, "form": "The guest lies off the sites, 0.71 Å from the nearest. Empty or shared sites: Si (0.7 Å from the guest), Si (2.0 Å from the guest), Co (2.0 Å from the guest), Co (2.0 Å from the guest). An atom of Co (3.8 Å from the guest) lies off the sites, 2.3 Å from an atom of Si. An atom of Co (3.8 Å from the guest) lies off the sites, 2.3 Å from an atom of Si."}, "B": {"energy, eV": 0.19, "form": "The guest is on a site of Si, 0.69 Å from its centre. Empty or shared sites: Co (1.7 Å from the guest), Si (2.1 Å from the guest). An atom of Co (3.7 Å from the guest) lies off the sites, 2.3 Å from an atom of Si."}, "C": {"energy, eV": 0.28, "form": "The guest lies off the sites, 0.82 Å from the nearest. Empty or shared sites: Si (0.8 Å from the guest), Si (1.8 Å from the guest), Co (1.9 Å from the guest), Co (2.0 Å from the guest). An atom of Co (3.7 Å from the guest) lies off the sites, 2.31 Å from an atom of Si. An atom of Co (4.1 Å from the guest) lies off the sites, 2.31 Å from an atom of Si."}, "D": {"energy, eV": 0.43, "form": "The guest lies off the sites, 0.85 Å from the nearest. Empty or shared sites: Si (0.8 Å from the guest), Co (1.6 Å from the guest), Si (2.0 Å from the guest). An atom of Co (3.8 Å from the guest) lies off the sites, 2.31 Å from an atom of Si."}, "E": {"energy, eV": 0.95, "form": "The guest is on a site of Si, 0.5 Å from its centre. Empty or shared sites: Co (1.8 Å from the guest), Si (3.4 Å from the guest). An atom of Co (4.0 Å from the guest) lies off the sites, 2.32 Å from an atom of Si."}, "F": {"energy, eV": 1.03, "form": "The guest is on a site of Si, 0.47 Å from its centre. Empty or shared sites: Co (1.8 Å from the guest), Si (4.1 Å from the guest). An atom of Co (3.9 Å from the guest) lies off the sites, 2.33 Å from an atom of Si."}, "G": {"energy, eV": 0.82, "form": "The guest is on a site of Si, 0.25 Å from its centre. Empty site: Si (2.4 Å from the guest)."}}, "hops": [{"from": "A", "to": "B", "in which": "an atom of Co moves 2.48 Å", "top, eV": 1.1}, {"from": "B", "to": "C", "in which": "an atom of Co moves 2.45 Å", "top, eV": 1.37}, {"from": "C", "to": "D", "in which": "an atom of Co moves 2.74 Å and the guest moves 1.16 Å", "top, eV": 1.46}, {"from": "D", "to": "E", "in which": "an atom of Si moves 2.99 Å and the guest moves 1.61 Å", "top, eV": 1.97}, {"from": "E", "to": "F", "in which": "an atom of Si moves 2.69 Å", "top, eV": 1.66}, {"from": "F", "to": "E", "in which": "an atom of Si moves 2.69 Å", "top, eV": 1.66}, {"from": "E", "to": "D", "in which": "an atom of Si moves 2.99 Å and the guest moves 1.61 Å", "top, eV": 1.97}, {"from": "D", "to": "C", "in which": "an atom of Co moves 2.74 Å and the guest moves 1.16 Å", "top, eV": 1.46}, {"from": "C", "to": "B", "in which": "an atom of Co moves 2.45 Å", "top, eV": 1.37}, {"from": "B", "to": "G", "in which": "an atom of Co moves 2.49 Å", "top, eV": 1.41}, {"from": "G", "to": "G", "in which": "the guest moves 2.16 Å", "top, eV": 1.51}, {"from": "G", "to": "B", "in which": "an atom of Co moves 2.49 Å", "top, eV": 1.41}, {"from": "B", "to": "A", "in which": "an atom of Co moves 2.48 Å", "top, eV": 1.1}]}, "notes_on_the_results": {"doubts": ["The host's atoms are arranged otherwise in the lowest pair than round the lone vacancy. The other methods take r²SCAN's choice for each, which may itself make their binding energies differ."]}, "run_times": ["r²SCAN relaxation of the perfect supercell, in our DFT code (192 atoms): 121 s on 16 vCPUs (AMD EPYC).", "r²SCAN single points at the full cutoff, on the fine mesh with a search for lower electronic states, and on the coarse mesh, in our DFT code, 2 runs (191 to 192 atoms): 898 to 1,051 s each on 32 vCPUs (AMD EPYC).", "single points in PBEsol, RPBE, optB86b-vdW, in our DFT code, 2 runs (191 to 192 atoms): 211 to 218 s each on 8 vCPUs (AMD EPYC).", "relaxations of a reference crystal or molecule in each functional, in our DFT code, 8 runs (2 to 8 atoms): 6 to 62 s each on 8 vCPUs (AMD EPYC).", "a search for forms and paths with the learned potential PET-OMat-S 1.0, which only proposes structures (191 atoms): 1,723 s on 8 vCPUs (AMD EPYC).", "a stretch of the search for the lowest path, which is many r²SCAN relaxations and elastic bands, in our DFT code (191 atoms): 682 s on one H100.", "r²SCAN single points at the full cutoff, on the fine mesh with a search for lower electronic states, and on the coarse mesh, in our DFT code, 3 runs (191 to 192 atoms): 70 to 77 s each on one H100.", "single points in PBEsol, RPBE, optB86b-vdW, in our DFT code, 2 runs (191 to 192 atoms): 12 to 19 s each on one H100.", "a search for single sites' forms with the learned potential PET-OMat-S 1.0, which only proposes structures, 2 runs (191 to 192 atoms): 93 to 312 s each on 4 vCPUs (AMD EPYC).", "r²SCAN relaxations of one site, in our DFT code, 2 runs (191 to 192 atoms): 96 to 213 s each on 8 vCPUs (AMD EPYC)."]}